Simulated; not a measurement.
{"formula": "LaFe2Ga2B", "space_group": "P4/mmm", "property": "magnetocrystalline anisotropy and orbital moments", "method": {"name": "r²SCAN with spin–orbit coupling, in the projected form, by second variation, summed by tetrahedra, without the spins' canting", "program": "dft", "known_error": "On 20 ferromagnetic metals in our tests, given their measured structures and orders, it had the measured easy direction for 16 and the anisotropy constant within a factor of two for 10, but another order can reverse its sign. r²SCAN has no unique form for spins that can tilt. On 60 random magnets with small cells, in the DFT code but with smearing, older PAW data and coarser k-meshes, the spin–orbit part in its multicollinear form, which we trust less, differed from the projected form's by a median of 21%, and had the other sign for 6."}, "notes": ["In the calculated order, spins are opposed in half of the Fe–Fe pairs at 2.88 Å and in all at 4.07 Å. The real crystal's pattern can be another.", "The anisotropy is for 0 K, and includes the dipolar energy. We haven't tested the orbital moments against measurements.", "The remaining notes are on the crystal's structure and ground state.", "r²SCAN puts the magnetic metals Cr, Fe and Co too low in energy beside many of their compounds, so one that has been made can seem unstable, most of all where that element is among its competing phases.", "r²SCAN can give a metal moments that are too large, or that the real one lacks, and can choose the wrong order."], "caution": "The crystal's structure or ground state is in some doubt; see the notes after the results.", "values": {"anisotropy_constant_MJ_per_m3": 0.55, "anisotropy_energy_meV_per_magnetic_atom": 0.16, "easy_axis": "c", "hard_axis": "[1 −1 0]", "direction_is_clear_of_the_k_point_error": true, "orbital_moments_μB": {"spins along c": {"Fe": 0.041}, "spins along [110]": {"Fe": 0.056}}}, "structure": {"cell": {"a": 4.072, "c": 5.707}, "sites": [["La", "1a", 0, 0, 0], ["Fe", "2e", 0, 0.5, 0.5], ["Ga", "2h", 0.5, 0.5, 0.2407], ["B", "1b", 0, 0, 0.5]], "relaxed_in": "r²SCAN", "starting_structure": "a calculated one from the Alexandria database"}, "ground_state": {"method": "r²SCAN", "program": "dft", "energy_above_hull_meV_per_atom": 191, "magnetic_order": "antiferromagnetic"}, "notes_on_the_results": {"notes": ["Spin–orbit coupling is added to the collinear state by second variation. In r²SCAN the spin moments within atomic spheres are Fe ±2.12 μB.", "The easiest direction is c. Spins along [110] cost 0.162 meV per magnetic atom more, and along [1 −1 0], the hardest, 0.201. The barrier between the first two is K = 0.55 MJ/m³, to within about 0.01 from the k-points and how they are summed. The order has less symmetry than the crystal, and these directions are for one of its domains.", "In meV per magnetic atom, the energy along [110] less that along c is made of +0.134 from spin–orbit coupling in second variation with smearing, −0.004 from removing the smearing and +0.033 from the dipolar fields between the atoms (without a sample's shape). Half the change in each element's spin–orbit energy is La +0.083, Fe +0.040, Ga +0.008, B −0.001. That splits what two elements cause together equally between them, and would add up to the first part if second order were exact.", "Orbital moments are means over a site's atoms, projected on orthogonalised (Löwdin) atomic orbitals, in second variation, and positive where parallel to the atom's spin.", "The dipolar part is summed over the spin density of the run without spin–orbit coupling. It leaves out each atom's field on itself, taking an atom to be all the points that lie nearest to it. With touching spheres as the atoms, it would be +0.031 meV per magnetic atom, in place of +0.033.", "In its projected form, r²SCAN sees the spin density only along the direction that is being tested, so a tilt of the spins away from that direction has no exchange field. Symmetry lets the spins cant when they lie along some of these directions. The projected form leaves out the energy of that canting, which can exceed the whole anisotropy, and reverse its sign.", "The finest k-mesh has 2,000 points. The directions' energies are summed on it by tetrahedra, which have no smearing but converge more slowly with the k-mesh. The density, the spin and orbital moments and the elements' shares have a Gaussian smearing of 0.1 eV. The PAW data and the cutoff, of 561 eV, are the defaults of the DFT code.", "The remaining notes are on the crystal's structure and ground state.", "In its magnetic order, a distortion strains the crystal by up to 1.0%, which is averaged out in the structure that is given."]}, "run_times": {"this_property": ["r²SCAN single point (12 atoms, 250 k-points, spin-polarised): 77 s on 4 vCPUs (Intel Xeon).", "NumPy and SciPy, dipolar sum over the spin density: 12 s on 4 vCPUs (Intel Xeon).", "r²SCAN single point with force-theorem magnetic anisotropy, continued from the converged state (12 atoms, 250 k-points, 2,000-point k-mesh for the non-self-consistent bands, spin-polarised): 17 min on 4 vCPUs (Intel Xeon).", "Together these used 74 vCPU-minutes."]}}